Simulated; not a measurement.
{"property": "charge levels of a point defect", "host": "anatase TiO₂", "formula": "TiO2", "space_group": "I4_1/amd", "defect": "Nb on a site of Ti", "symbol": "Nb_Ti", "method": "The defects' values and the gaps are calculated by DFT, and not measured. The main ones are the hybrid HSE06's, with r²SCAN's beside them where those were obtained. The program is the DFT code, a plane-wave PAW code, at 420 eV, with one mean-value k-point in each supercell. In every functional the cell is held at r²SCAN's lattice, and the host's sites and the distances between them are r²SCAN's. At each charge r²SCAN relaxed many starts in the small cell (sites, bonds made or broken, spins and random moves), and the best of those in the main cell. HSE06 then relaxed the best few at the charges that might be stable, with further starts where a carrier might settle on one atom. Charged cells have Kumagai and Oba's correction (Phys. Rev. B 89, 195205), by our own code, with the static permittivity. Band edges are the perfect crystal's in the same functional, a hybrid's from a coarse mesh plus r²SCAN's change to a fine one, and they aren't shifted to the measured gap. As a check of the size, r²SCAN's lowest structures were relaxed again in the large cell. There is no spin–orbit coupling, dispersion term or vibrational energy. Each run's spin is collinear and fixed. Open shells with no net spin were tried only on dangling bonds in a covalent crystal, or where some moments had turned over by themselves. Holes on separate anions were mostly tried only with parallel spins, so their net spin is undecided.", "known_error": "Against 60 measured levels of pairs, most of them in Si and none a deep one in an oxide, this method's HSE06 missed by 0.09 eV on average and by at most 0.42, so close levels or spins may be in the wrong order, and 14 of the 60 came out metastable or at or beyond a band's edge. Against 18 measured binding energies HSE06 missed by 0.21 eV on average and by at most 0.74, nearly always binding too strongly. Other functionals' values weren't checked against measurements. Levels in wide-gap oxides and nitrides are probably less sure, since they move with the share of exact exchange. The large cell moved about 95% of r²SCAN's levels and bindings by 0.09 eV or less, though it tends to move a layered host's further. Searching 61 defects again, with three times the random moves, found a lower state in HSE06 for 5 of them, by 0.2 to 0.5 eV, and at 7 of 183 stable charges.", "definitions": "Each charge has the lowest sites, shape and spin that were found for it, so a level may join states on unlike sites. Levels are thermodynamic. Stable charges, structures and unlabelled values are HSE06's. A level at or just beyond an edge is of a localised state, and may lie inside the real gap, above all where HSE06's is too narrow. Another functional's values are for the same charges, from its own valence band, and may lie outside its own gap. They're left out where no such state was obtained in it, or its lowest isn't counted. A state isn't counted if a carrier has over 30% of its weight spread on the far half of the atoms, so shallow, hydrogen-like levels are missing, and such a donor or acceptor shows as charged across the gap. Nor is one in which the host breaks down at an extreme charge, by joining its anions with more holes than the parts bring or by further atoms leaving their sites, though most that have a milder charge's shape do count, as do most pairs with v_O at +2. Such states weren't searched in full. A state's energy is its cell's less the perfect cell's, with its electrons exchanged at the valence band's top and no reservoir for its atoms. Its nearest atoms are in Å from its middle. An atom's moment is the spin in its share of the cell, which can be a neighbour's dangling bond's. A small v is a vacancy.", "notes_with_values_in_HSE06_unless_they_name_another_method": ["Some of these results are doubtful; see the notes after them."], "band_gap_eV": {"HSE06": 3.65, "r2SCAN": 2.53}, "stable_charges_in_HSE06": [1], "charge_transition_levels": [], "states": [{"method": "HSE06", "charge": 1, "stable_for_fermi_levels_eV": [0.0, 3.65], "net_spin_μB": 0, "structure": "One Nb lies on a 6-fold site of Ti, with 6 O at 1.94 to 2.01 Å.", "energy_eV": {"HSE06": -2057.376}, "of_which_Kumagai_Oba_correction_eV": 0.086, "nearest_atoms": ["Nb 0.00 0.00 0.00", "O 0.00 -1.89 -0.43", "O 1.90 0.00 0.44", "O -1.90 0.00 0.44", "O 0.00 1.90 -0.44", "O 0.00 0.00 -2.00", "O 0.00 0.00 2.01"]}], "search": {"charges_tried": [-1, 0, 1, 2, 3], "r2SCAN_relaxations_in_the_small_cell": 286, "r2SCAN_relaxations_in_the_main_cell": 13, "HSE06_relaxations": 10}, "host_crystal": {"lattice": "relaxed in r²SCAN", "primitive_cell_Å": ["-3.7778 0.0000 0.0000", "0.0000 -3.7778 0.0000", "1.8889 1.8889 4.7916"], "atoms_Å": ["Ti 0.0000 -0.9445 1.1979", "Ti -1.8889 -0.9445 3.5937", "O 0.0000 -2.8334 0.7885", "O -1.8889 0.9445 4.0031", "O 0.0000 -0.9445 3.1843", "O -1.8889 -0.9445 1.6073"], "static_permittivity_in_r2SCAN_xx_yy_zz": [57.0, 57.0, 27.0], "supercells": {"small": {"atoms": 72, "nearest_image_Å": 9.6}, "main": {"atoms": 162, "nearest_image_Å": 12.8, "matrix": [[2, -1, 2], [1, -2, -2], [4, 1, 1]], "k_point": [0.23, -0.23, -0.208]}, "large": {"atoms": 324, "nearest_image_Å": 16.5}}}, "notes_on_the_results": {"notes_with_values_in_HSE06_unless_they_name_another_method": ["Nb_Ti(+3) has a state in which atoms of the host have joined or left their sites to take the further holes, which isn't counted. It would lie under the less positive charges for a Fermi level below 0.75 eV.", "In HSE06 the host traps a hole by itself, 0.51 eV from the band's edge, so a further one that a defect holds no more than 0.05 eV deeper isn't counted."]}, "run_times": ["search of many r²SCAN relaxations, four at a time, in the small cell, 5 runs (72 atoms): 490 to 1,190 s each on 16 vCPUs (AMD EPYC).", "r²SCAN relaxation, in the main cell, 14 runs: 55 to 359 s each on 8 vCPUs (AMD EPYC).", "HSE06 band edges, in the primitive cell (6 atoms): 9 s on 32 vCPUs (AMD EPYC).", "r²SCAN band edges, in the primitive cell, 2 runs (6 atoms): 6 to 23 s each on 32 vCPUs (AMD EPYC).", "HSE06 relaxation, in the main cell, 11 runs: 6 to 37 s each on one H100.", "r²SCAN relaxation, in the large cell, 3 runs: 5 to 20 s each on one H100."]}